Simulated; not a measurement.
{"formula": "Li3FeCuH6", "space_group": "R-3m", "property": "magnetic ground state among collinear orders", "method": {"name": "r²SCAN", "program": "dft", "known_error": "On insulators without a U in our tests, it told rightly whether a magnet has a net moment or is an antiferromagnet in 124 of 135, missed measured ordered moments by 0.4 μB on average, and gave an order to 9 of 22 that really have none. Its competing phases and elements may have used any of our builds. Put on one zero, their energies agreed within 0.13 meV per atom in nine of ten, but about one magnetic run in fifty ended in another state."}, "notes": ["The gap in r²SCAN is typically 20 to 30% too narrow, by our tests.", "r²SCAN puts the magnetic metals Cr, Fe and Co too low in energy beside many of their compounds, so this crystal's energy above the hull may be too high."], "values": {"magnetic_order": "none", "kind_of_order_is_decided_in_this_method": true, "net_moment_μB_per_formula_unit": 0.0}, "structure": {"cell": {"a": 8.201, "c": 4.787}, "sites": [["Li", "9d", 0.5, 0, 0.5], ["Fe", "3a", 0, 0, 0], ["Cu", "3b", 0, 0, 0.5], ["H", "18h", 0.0908, 0.9092, 0.1966]], "relaxed_in": "r²SCAN", "starting_structure": "a calculated one, made by putting other elements into a structure from the Materials Project or the Crystallography Open Database and relaxing it with the learned potential PET-OMat"}, "ground_state": {"method": "r²SCAN", "program": "dft", "energy_above_hull_meV_per_atom": 48}, "notes_on_the_results": {"notes": ["No moments survive from a start with parallel spins."]}}